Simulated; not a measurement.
{"formula": "Li2Mn3Cl8", "space_group": "Cmce", "property": "a calculation that gave no result", "of": {"calculation": "magnetocrystalline anisotropy", "settings": {"functional": "r2SCAN", "self-consistent": false}}, "method": {"name": "magnetocrystalline anisotropy, for the crystal as relaxed in r²SCAN+U (U = 1.7 eV on Mn)", "program": "dft"}, "notes": ["The remaining notes are on the crystal's structure and ground state.", "In our tests on five chlorides and bromides, the gap in r²SCAN with a U was up to 1.5 eV too narrow.", "r²SCAN+U can choose the wrong magnetic order, or give one to a crystal that really has none."], "caution": "The crystal's structure or ground state is in some doubt; see the notes after the results.", "structure": {"cell": {"a": 7.526, "b": 14.692, "c": 10.526}, "sites": [["Li", "8f", 0, 0.1269, 0.3895], ["Mn", "4a", 0, 0, 0], ["Mn", "8e", 0.25, 0.3637, 0.25], ["Cl", "8f", 0, 0.0073, 0.7544], ["Cl", "8f", 0, 0.2483, 0.744], ["Cl", "16g", 0.2383, 0.121, 0.9873]], "relaxed_in": "r²SCAN+U (U = 1.7 eV on Mn)", "starting_structure": "a calculated one from the Alexandria database"}, "ground_state": {"method": "r²SCAN+U", "program": "dft", "energy_above_hull_meV_per_atom": 14, "magnetic_order": "antiferromagnetic", "kind_of_order_is_decided_in_this_method": false}, "notes_on_the_results": {"notes": ["The anisotropy is not settled, since the spins' response to spin–orbit coupling comes out unstable. An unstable response may be the method's fault, or the calculated collinear order may be no minimum.", "The remaining notes are on the crystal's structure and ground state.", "The magnetic order is undecided, since the lowest states are too close to rank with confidence.", "The gap depends on the order: in r²SCAN+U and on the same k-points, another state, with a net moment of 5.0 μB per formula unit, has a gap that is 0.10 eV narrower."]}, "run_times": {"this_calculation": ["r²SCAN single point with force-theorem magnetic anisotropy, stopped by an error, 3 runs (26 atoms, 3×3×3 k-mesh, spin-polarised): 2.4 to 5.2 min each on 16 vCPUs (Intel Xeon), summing to 10 min."]}}